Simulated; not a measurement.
{"formula": "Sr2GaNbO6", "space_group": "I4/m", "property": "point defect", "of": {"defect": "N on O's site", "site": ["O", "4e", 0, 0, 0.2501]}, "method": {"name": "HSE06 supercell at one k-point, with the atoms held where r²SCAN left them after a search in PBEsol, and corrected for its size", "program": "VASP 6.6.1, with our DFT code for the band gap and the permittivities, and pydefect 0.10.1 for the correction", "known_error": "Only two deep acceptors' levels were checked, which were 0.06 and 0.13 eV deeper than measured."}, "notes": ["Each charge's spin was chosen at a k-point that splits degenerate levels, and in PBEsol unless another came close there, so a higher one may be the true one. Only the nearest neighbours are listed, so longer bonds may be left out.", "In such a compound of Nb, HSE06's gap may be too wide as well as too narrow, and the levels' depths err with it.", "The remaining notes are on the crystal's structure and ground state.", "In a wide-gap oxide of Ti, V, Nb, Ta, Mo or W, the gap in r²SCAN is typically 0 to 15% below the measured edge of absorption, by our tests."], "caution": "Some of these results are doubtful; see the notes after them.", "values": {"host_band_gap_eV": 4.96, "stable_charges": [3, 2, -1], "transition_levels": [{"charges": "+3/+2", "above_valence_band_eV": 0.66, "below_conduction_band_eV": 4.3}, {"charges": "+2/-1", "above_valence_band_eV": 1.64, "below_conduction_band_eV": 3.32}]}, "structure": {"cell": {"a": 5.562, "c": 7.929}, "sites": [["Sr", "4d", 0, 0.5, 0.25], ["Ga", "2a", 0, 0, 0], ["Nb", "2b", 0, 0, 0.5], ["O", "4e", 0, 0, 0.2501], ["O", "8h", 0.2218, 0.2779, 0]], "relaxed_in": "r²SCAN", "starting_structure": "a calculated one from the Materials Cloud three-dimensional crystals database, as copied in the data set Massive Atomic Diversity"}, "ground_state": {"method": "r²SCAN", "program": "our DFT code", "energy_above_hull_meV_per_atom": 0, "magnetic_order": "none"}, "notes_on_the_results": {"notes": ["Charges from +3 to −1 were calculated, in a supercell of 60 atoms whose images lie 9.6 Å apart. There, at one mean-value k-point, away from Γ, VASP relaxed 21 defect structures with PBEsol, and then, with r²SCAN, the best at each charge that the defect held. A relaxation stops, often at its first step in the second functional, once it is predicted to gain under 4 meV more in the first or 8 meV in the second, and that gain is counted. One that runs out of steps may have up to 50 meV left. The size correction (after Kumagai and Oba) uses a static permittivity of 28 to 31 by axis. Of two sites it is on the one that is lowest at a charge of −1, by 0.08 eV in PBEsol. Its other charges were started only there, and on another site its levels may differ.", "VASP then ran HSE06 on five of the defect's structures and on the perfect cell, with the atoms held. Those are the states that were stable in r²SCAN or might become so, and the hybrid hasn't tested any other charge. The valence-band top is the perfect cell's highest level, moved by r²SCAN's step from its k-point to the true top, and the gap of 5.0 eV is HSE06's by our DFT code.", "As the Fermi level rises through the gap, the defect's charge goes from +3 to +2, then −1. (+3/+2) lies 0.66 eV above the valence-band top and 4.30 eV below the conduction-band bottom. (+2/−1) lies 1.64 eV above the valence-band top and 3.32 eV below the conduction-band bottom. It takes more than one electron at once (negative U), and there the charge +1 lies 0.39 eV higher and 0 lies 0.11 eV higher.", "Counting from the valence-band top, the study from r²SCAN's energies, in the same gap, has (+3/+2) at 0.76 eV; (+2/0) at 1.53 eV; (0/−1) at 1.61 eV.", "At a charge of −1, it has 1 Nb at 1.87 Å, 1 Ga at 1.94 Å and 4 Sr at 2.78 Å, where O had 1 Ga at 1.98 Å, 1 Nb at 1.98 Å and 4 Sr at 2.78 Å. At a charge of +2, with one unpaired electron and 63% of the atoms' spin on one N, it has 1 O at 1.37 Å, 1 Ga at 2.03 Å and 2 Sr at 2.78 to 2.82 Å, where O had 1 Ga at 1.98 Å, 1 Nb at 1.98 Å and 4 Sr at 2.78 Å (of which 2 Sr are now 3.00 to 3.07 Å away and 1 Nb is now 2.21 Å away), and one O atom has moved 1.7 Å towards the defect's site. At a charge of +3, with two unpaired electrons and 80% of the atoms' spin on one N and one O, it has 1 O at 1.28 Å, 1 Ga at 2.14 Å and 2 Sr at 2.78 to 2.83 Å, where O had 1 Ga at 1.98 Å, 1 Nb at 1.98 Å and 4 Sr at 2.78 Å (of which 2 Sr are now 3.05 to 3.11 Å away and 1 Nb is now 2.32 Å away), and one O atom has moved 1.8 Å towards the defect's site.", "At a charge of +3, HSE06 leaves a force of 1.1 eV/Å, net of any in the perfect cell, on an atom, so that state might gain up to some tenths of an eV by relaxing."]}, "run_times": {"this_property": ["Our DFT code, r²SCAN single point (10 atoms, 4×4×4 k-mesh): 7 s on 4 vCPUs (AMD EPYC).", "Our DFT code, HSE06 single point with band energies (10 atoms, 4×4×4 k-mesh, bands at 4 k-points): 27 s on 16 vCPUs (AMD EPYC).", "Our DFT code, r²SCAN single point with band energies (10 atoms, 6×6×6 k-mesh, bands at 4 k-points): 10 s on 4 vCPUs (AMD EPYC).", "Our DFT code, r²SCAN DFPT Γ-point phonons, permittivity and Born charges with their ground state (10 atoms, 4×4×4 k-mesh, further k-points of its own for the field's response): 14 s on 16 vCPUs (AMD EPYC).", "pydefect, finite-size charge corrections, 27 runs: 1 to 3 s each on 4 vCPUs (AMD EPYC), summing to 56 s.", "Its runs, timed or not, include those on the perfect crystal, and the semilocal search for the defect's structures."]}}